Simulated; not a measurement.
{"formula": "Pt3Bi2Te2", "space_group": "C2/m", "property": "Bader charges", "method": {"name": "r²SCAN, with Bader's analysis of the density", "program": "our DFT code", "known_error": "In our tests on over 100 crystals, our DFT code's and VASP's mean charges of an element differed by 0.01 e in the median, and by about 0.3 e at most, in perchlorates, where our DFT code's match a calculation with all the electrons."}, "notes": ["A Bader charge is not an oxidation state: in a salt it's usually smaller, and in an alloy it also counts how the atoms share the space.", "Our own script averages the atoms' charges, and gives any maximum of the density on a bond between two like atoms of a non-metal or metalloid to those atoms.", "Electrons between the atoms, as in an electride, count as an atom's unless the density has a maximum there.", "The values leave out spin–orbit coupling."], "structure": {"cell": {"a": 13.111, "b": 4.309, "c": 7.065, "beta": 121.57}, "sites": [["Pt", "2a", 0, 0, 0], ["Pt", "4i", 0.2604, 0, 0.2356], ["Bi", "4i", 0.3648, 0, 0.7012], ["Te", "4i", 0.1195, 0, 0.7769]], "relaxed_in": "r²SCAN", "starting_structure": "a calculated one from the Alexandria database"}, "values": {"mean_charges_e": {"Pt": -0.6, "Bi": 0.66, "Te": 0.23}, "mean_basin_volumes_Å3": {"Pt": 22.1, "Bi": 24.8, "Te": 27.0}}, "ground_state": {"method": "r²SCAN", "program": "our DFT code", "energy_above_hull_meV_per_atom": 61, "magnetic_order": "none"}, "run_times": {"this_property": ["Our DFT code, r²SCAN single point with Bader charges (7 atoms, 540 k-points): 13 s on 16 vCPUs (AMD EPYC)."]}}